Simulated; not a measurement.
{"formula": "LaCeCu2Ge2", "space_group": "P-3m1", "property": "plasma frequency and Fermi velocity", "method": {"name": "r²SCAN", "program": "The DFT code and BoltzTraP2 26.3.1", "known_error": "In our tests on 28 metals, its plasma frequencies missed the measured ones by 13% in the median and were mostly too high, most of all in the magnets Fe and FeSn, at 1.7 and 2.6 times the measured."}, "notes": ["BoltzTraP2 interpolated the bands from 564 irreducible k-points. The sums over the Fermi surface are at 300 K, without spin–orbit coupling. The plasma frequency is Drude's, unscreened. All electrons are taken to have one mean free path λ, which isn't calculated. Correlations that make electrons heavier are left out.", "These are the figures of the magnetic order that is given, and can change much with that order.", "Where Ce's 4f states lie at the Fermi level, their correlation can make the real velocity and plasma frequency far lower.", "The remaining notes are on the crystal's structure and ground state.", "r²SCAN leaves the 4f electron of trivalent Ce at the Fermi level, which can make an insulator a metal. A partly filled 4f shell has several states in r²SCAN, and a calculation can end in one that is up to 0.1 eV per atom above the lowest.", "r²SCAN can give a metal moments that are too large, or that the real one lacks, and can choose the wrong order."], "caution": "The crystal's structure or ground state is in some doubt; see the notes after the results.", "values": {"plasma_frequency_eV": 1.6, "rms_fermi_velocity_1e5_m_per_s": 3.43, "resistivity_times_mean_free_path_1e-16_ohm_m2": 76.9, "lowest_plasma_frequency_eV": 0.84, "highest_plasma_frequency_eV": 1.86, "resistivity_times_mean_free_path_along_best_axis_1e-16_ohm_m2": 58.9, "resistivity_times_mean_free_path_along_worst_axis_1e-16_ohm_m2": 198, "spin_polarisation_of_current_percent": 1}, "structure": {"cell": {"a": 4.284, "c": 8.152}, "sites": [["La", "1a", 0, 0, 0], ["Ce", "1b", 0, 0, 0.5], ["Cu", "2d", "1/3", "2/3", 0.2574], ["Ge", "2d", "1/3", "2/3", 0.7458]], "relaxed_in": "r²SCAN", "starting_structure": "a calculated one from the Open Quantum Materials Database"}, "ground_state": {"method": "r²SCAN", "program": "dft", "energy_above_hull_meV_per_atom": 0, "magnetic_order": "ferromagnetic", "kind_of_order_is_decided_in_this_method": false}, "notes_on_the_results": {"notes": ["The plasma frequency is 1.86 eV in the ab plane and 0.84 along c, with a root mean square of 1.60.", "The resistivity times λ is 58.9 × 10⁻¹⁶ Ω m² in the ab plane and 198 along c, with a harmonic mean of 76.9.", "The mean plasma frequency is 1.13 eV for the majority spin and 1.13 eV for the minority spin, which add in squares. In these sums the two spins have 0.13 and 0.05 states per eV and atom, with root-mean-square velocities of 2.88 and 4.53 × 10⁵ m/s. With one relaxation time, the current's spin polarisation is 1%, in favour of the majority spin.", "The remaining notes are on the crystal's structure and ground state.", "The magnetic order is undecided, since the lowest states are too close to rank with confidence."]}, "run_times": {"this_property": ["r²SCAN single point with band energies, 5 runs (6 atoms, 900 k-points, spin-polarised): from 15 s (bands at 84 k-points) to 1.9 min (bands at 564 k-points) on 16 vCPUs (Intel Xeon), summing to 3.8 min.", "BoltzTraP2, band interpolation and Boltzmann transport, 3 runs (6 atoms, 13 bands): from 4 s (84 irreducible k-points) to 6 s (564 irreducible k-points) on 4 vCPUs (AMD EPYC), summing to 14 s.", "Together these used 62 vCPU-minutes."]}}